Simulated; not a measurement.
{"formula": "AgNi(CO3)2", "space_group": "C2/c", "property": "surface energy and band edges", "of": {"face": "(1 1 -1)", "termination": "2 O, with C at 0.24 Å beneath it as cut"}, "method": {"name": "r²SCAN+U (U = 2.4 eV on Ni) on a slab, with HSE06 for the band edges that are marked so", "program": "dft", "known_error": "Magnets with a gap are untested, and on ten faces of other crystals ionisation energies were on average 0.8 eV too low in r²SCAN and 0.4 eV off in HSE06, and up to 1.7 and 1.1 too low. No slab in those tests had a U."}, "notes": ["The slab was started in the crystal's magnetic order, and no other was tried at the face.", "The band edges are the crystal's own, and leave out the face's states in the gap.", "The moments are sizes, for each element's outermost atoms, however deep those lie. Each is within a sphere whose radius is about 0.4 of its atom's shortest bond, so a change in that bond at the face changes the value by that alone.", "The cut breaks 8.8 Ni–O (2.09 to 2.13 Å) and 4.4 Ag–O (2.40 Å) bonds per nm², for the two new faces together.", "With a U, the d or f electrons at a face may have several states, and no other was sought.", "The slab is bare and stoichiometric. A learned potential (PET-OMat) chose its cut and starting positions, from which r²SCAN+U relaxed it, with its middle held. A reconstruction may have been missed.", "The remaining notes are on the crystal's structure and ground state.", "r²SCAN+U can choose the wrong magnetic order, or give one to a crystal that really has none."], "caution": "The crystal's structure or ground state is in some doubt; see the notes after the results.", "values": {"surface_energy_J_per_m2": 0.38, "ionisation_energy_eV": 6.74, "electron_affinity_eV": 6.25, "ionisation_energy_hse06_eV": 7.85, "electron_affinity_hse06_eV": 6.1, "gap_at_face_eV": 0.38, "filled_surface_states_above_valence_top_eV": 0.1, "tensile_surface_stress_averaged_over_directions_N_per_m": 1.1, "outer_atoms_move_out_from_slab_middle_A": {"O": {"least": -0.3, "greatest": 0.23}}, "moment_within_spheres_of_topmost_atoms_μB": {"Ni": 1.67, "Ag": 0.38}, "their_moment_within_spheres_in_the_crystal_μB": {"Ni": 1.74, "Ag": 0.35}}, "structure": {"cell": {"a": 7.752, "b": 9.583, "c": 5.886, "beta": 105.93}, "sites": [["Ag", "4e", 0, 0.1214, 0.25], ["Ni", "4e", 0, 0.5891, 0.25], ["C", "8f", 0.2448, 0.1501, 0.7518], ["O", "8f", 0.1181, 0.4148, 0.1156], ["O", "8f", 0.1285, 0.0758, 0.6067], ["O", "8f", 0.2259, 0.2824, 0.7582]], "relaxed_in": "r²SCAN+U (U = 2.4 eV on Ni)", "starting_structure": "a calculated one from the Alexandria database", "slab": {"atoms": 200, "thickness_A": 23.0, "surface_cell": {"a": 8.35, "b": 11.25, "gamma": 103.6}}}, "ground_state": {"method": "r²SCAN+U", "program": "dft", "energy_above_hull_meV_per_atom": 82, "magnetic_order": "antiferromagnetic"}, "notes_on_the_results": {"notes": ["Another cut of this face gives 0.47 J/m².", "The remaining notes are on the crystal's structure and ground state.", "The crystal has moments on Ag, which has no U, and in our tests on such compounds the gap in r²SCAN+U was typically a third of HSE06's."]}, "run_times": {"this_property": ["The learned potential PET-OMat, first guess at the structure, which DFT may not use (40 atoms): 19 s on 4 vCPUs (AMD EPYC).", "The learned potential PET-OMat, screening and relaxations of candidate slabs, 5 runs: from 14 s (at most 96 atoms) to 20 min (at most 200 atoms, 10 faces) on 16 vCPUs (AMD EPYC), summing to 41 min.", "r²SCAN+U relaxation in a fixed cell, 8 runs (spin-polarised, cell with vacuum): from 2.5 min (80 atoms, 8 k-points, 6 steps) to 6.9 min (240 atoms, 4 k-points, 6 steps) on 16 vCPUs, summing to 38 min.", "r²SCAN+U single point, 14 runs (spin-polarised): from 22 s (40 atoms, 90 k-points) to 13 min (200 atoms, 12 k-points, cell with vacuum) on 16 vCPUs, summing to 59 min.", "r²SCAN+U single point with band energies, 6 runs (spin-polarised): from 14 s (40 atoms, 48 k-points, bands at 1 k-point) to 19 min (240 atoms, 9 k-points, bands at 14 k-points, cell with vacuum) on 16 vCPUs, summing to 41 min.", "HSE06 single point with band energies (40 atoms, 20 k-points, bands at 5 k-points, spin-polarised): 88 s on 16 vCPUs (AMD EPYC).", "HSE06 single point, 3 runs (spin-polarised, cell with vacuum): from 5.9 min (80 atoms, 6 k-points) to 11 min (120 atoms, 4 k-points) on 16 vCPUs (AMD EPYC), summing to 27 min.", "Together these used 55 vCPU-hours.", "These runs were for 4 cuts of its faces together."]}}